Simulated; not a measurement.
{"formula": "AgMnPaS4", "space_group": "Imma", "property": "refractive index and optical absorption", "method": {"name": "r²SCAN by independent particles, moved to HSE06's gap, without excitons, local fields, phonons or spin–orbit coupling", "program": "dft", "known_error": "We have no test on magnets, and in our tests on 54 other crystals with direct gaps over 1.2 eV, it missed the refractive index measured below the gap by 3% on average."}, "notes": ["The onsets share the error of HSE06's gap. In our tests on eight chalcogenides of divalent manganese, HSE06 missed the measured gap by 0.3 eV on average, and was about 1 eV too narrow in the one oxide.", "The remaining notes are on the crystal's structure and ground state.", "Few compounds of Pa have been made, so a missing competing phase is likelier than usual.", "With spin–orbit coupling a gap in r²SCAN is usually too narrow, so it needn't be nearer the real one than the gap without.", "r²SCAN can choose the wrong magnetic order, or give one to a crystal that really has none."], "caution": "Some of these results are doubtful; see the notes after them.", "values": {"refractive_index_at_long_wavelengths": 2.68, "electronic_permittivity": 7.2, "refractive_index_at_589_nm": 3.28, "refractive_index_at_589_nm_by_polarisation": {"along a": 3.12, "along b": 3.26, "along c": 3.46}, "birefringence_at_long_wavelengths": 0.159, "birefringence_at_589_nm": 0.337, "abbe_number": null, "onset_of_direct_absorption_at_1_per_μm_eV": 2.04, "onset_above_band_gap_eV": 0.19, "onset_of_direct_absorption_at_10_per_μm_eV": 2.3, "direct_absorption_at_589_nm_per_μm": 2.0, "efficiency_of_an_ideal_solar_cell_0.5_μm_thick_by_direct_absorption_percent": 20.3}, "structure": {"cell": {"a": 7.541, "b": 8.177, "c": 10.321}, "sites": [["Ag", "4e", 0, 0.25, 0.6692], ["Mn", "4c", 0.25, 0.25, 0.25], ["Pa", "4a", 0, 0, 0], ["S", "8h", 0, 0.0386, 0.251], ["S", "8i", 0.2315, 0.25, 0.9965]], "relaxed_in": "r²SCAN", "starting_structure": "a calculated one from the Alexandria database"}, "ground_state": {"method": "r²SCAN", "program": "dft", "energy_above_hull_meV_per_atom": 0, "magnetic_order": "antiferromagnetic"}, "notes_on_the_results": {"notes": ["Every transition is moved up by 1.03 eV, which makes the least direct gap 1.85 eV, as in HSE06. That is also its band gap.", "The transition across r²SCAN's least direct gap is weak: its Kane energy 2|p|²/m is 0.02 eV, as a mean over polarisations (0.00 along a, 0.05 along b and 0.00 along c). The first transition at that point whose mean Kane energy is 1 eV or more lies 1.84 eV higher.", "Some polarisation reaches 1 per μm at 2.00 eV, and at 2.11 eV all of them do, a spread of 0.11 eV. By axis, it is first reached at 2.11 eV along a, 2.00 eV along b and 2.08 eV along c.", "Up to 9 eV, the mean ε₂, smoothed by 0.1 eV, has peaks of 4.4 at 2.5 eV and 7.9 at 5.0 eV.", "Light of 589 nm lies above the direct gap, so the index there is the real part of a complex one, which we haven't tested and which can change fast with the wavelength. The mean index doesn't rise from 656 nm to 486, where it is 3.02 and 3.00, so it has no Abbe number.", "Sunlight (AM1.5G) offers 18.3 mA/cm² above the band gap of 1.85 eV, of which a film 500 nm thick on a mirror, with no reflection at its front, absorbs 14.3. With only the radiative loss of a perfect absorber with that gap, a film's efficiency would be 20.3%. That is as uncertain as the absorption near the edge.", "The shift exceeds the gap that it corrects, so the strength of the absorption near the edge is uncertain. Where that absorption is strong, the index is uncertain too, even at long wavelengths. In a magnet one shift for all transitions is crude, and those within an ion's own shell, which colour many such crystals, are missing. If p, d or f levels of Pa form a band edge, spin–orbit coupling mixes them, which can brighten a weak or forbidden transition, though not one that parity forbids, and can shrink the spread between polarisations. r²SCAN misplaces the f levels of Pa, so the transitions from or to them are unreliable.", "Spin–orbit coupling, which is left out, narrows the band gap by an estimated 0.15 eV, and may move the onsets by as much. The absorption at 589 nm could then be much stronger.", "The remaining notes are on the crystal's structure and ground state.", "The ground state's band edges weren't searched for again with spin–orbit coupling, so its gap with that may be too wide.", "Without a U, the gap in r²SCAN of a compound with moments on an open d shell can be several times too narrow."]}, "run_times": {"this_property": ["HSE06 single point with band energies (28 atoms, 18 k-points, bands at 7 k-points, spin-polarised): 11 min on 32 vCPUs (Intel Xeon).", "r²SCAN single point with independent-particle optics, 2 runs (28 atoms, 64 k-points, spin-polarised): 58 s (1 k-point for the optics, 109 empty bands) and 37 min (186 empty bands, k·p interpolation between the k-points) on 16 vCPUs (Intel Xeon).", "Together these used 16 vCPU-hours."]}}